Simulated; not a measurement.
{"formula": "Ca3Al2N4", "space_group": "C2/c", "property": "point defect", "of": {"defect": "interstitial H"}, "method": {"name": "HSE06 supercell at one k-point, with the atoms held where r²SCAN left them after a search in PBEsol, and corrected for its size", "program": "VASP 6.6.1, with our DFT code for the band gap and the permittivities, and pydefect 0.10.1 for the correction", "known_error": "Hydrogen's levels were 0.09 eV from measured ones on average in eight semiconductors, though in wide gaps it came out deep where a shallow state is also seen."}, "notes": ["Charges from +1 to −1 were calculated, in a supercell of 72 atoms whose images lie 9.9 Å apart. There, at one mean-value k-point, away from Γ, VASP relaxed twelve defect structures with PBEsol, and then, with r²SCAN, the best at each charge that the defect held. A relaxation stops, often at its first step in the second functional, once it is predicted to gain under 4 meV more in the first or 8 meV in the second, and that gain is counted. One that runs out of steps may have up to 50 meV left. The size correction (after Kumagai and Oba) uses a static permittivity of 15 to 20 by axis.", "Only its likeliest places were calculated, so a lower one may have been missed. Only the nearest neighbours are listed, so longer bonds may be left out.", "The remaining notes are on the crystal's structure and ground state.", "The gap in r²SCAN is typically 20 to 30% too narrow, by our tests."], "caution": "Some of these results are doubtful; see the notes after them.", "structure": {"cell": {"a": 10.553, "b": 8.23, "c": 5.495, "beta": 92.14}, "sites": [["Ca", "4e", 0, 0.1014, 0.25], ["Ca", "8f", 0.1157, 0.362, 0.546], ["Al", "8f", 0.2047, 0.1187, 0.912], ["N", "8f", 0.1221, 0.319, 0.0194], ["N", "8f", 0.1632, 0.0734, 0.5817]], "relaxed_in": "r²SCAN", "starting_structure": "a measured one from the Crystallography Open Database"}, "values": {"host_band_gap_eV": 3.75, "stable_charges": null, "transition_levels": [{"charges": "+1/-1", "above_valence_band_eV": null, "below_conduction_band_eV": null}]}, "ground_state": {"method": "r²SCAN", "program": "our DFT code", "energy_above_hull_meV_per_atom": 0, "magnetic_order": "none"}, "notes_on_the_results": {"notes": ["VASP then ran HSE06 on two of the defect's structures and on the perfect cell, with the atoms held. Those are the states that were stable in r²SCAN or might become so, and the hybrid hasn't tested any other charge. The valence-band top is the perfect cell's highest level, moved by r²SCAN's step from its k-point to the true top, and the gap of 3.7 eV is HSE06's by our DFT code.", "As the Fermi level rises through the gap, the defect's charge seems to go from +1 to −1. (+1/−1) isn't settled: at a charge of 0, the search for a trapped electron found only one that has at most a quarter of its orbital on any one atom, and whose depth this method can't give. Whatever that state's energy, the charges +1 and −1 cross 2.28 eV above the valence-band top and 1.47 eV below the conduction-band bottom, so the donor level is at least that deep. The charge of −1 may not be stable at all, since the state at a charge of 0 may lie lower.", "Counting from the valence-band top, the study from r²SCAN's energies, in the same gap, has (+1/−1) unsettled at 2.22 eV.", "At a charge of +1, it has 1 N at 1.03 Å. At a charge of −1, it has 4 Ca at 2.04 to 2.13 Å and 2 N at 2.46 Å.", "HSE06 often makes so wide a gap too narrow, by a few tenths of an eV or, in the widest, by over 2 eV, so levels may lie further from one edge or both than is given, and one just inside the true gap may be missed.", "Another form of this crystal is 5 meV per atom lower, so this one may be unstable to a distortion that this supercell can't hold."]}, "run_times": {"this_property": ["Our DFT code, r²SCAN single point (18 atoms, 48 k-points): 7 s on 4 vCPUs (AMD EPYC).", "Our DFT code, HSE06 single point with band energies (18 atoms, 50 k-points, bands at 2 k-points): 86 s on 16 vCPUs (AMD EPYC).", "Our DFT code, r²SCAN single point with band energies (18 atoms, 90 k-points, bands at 4 k-points): 13 s on 4 vCPUs (AMD EPYC).", "Our DFT code, r²SCAN DFPT Γ-point phonons, permittivity and Born charges with their ground state (18 atoms, 72 k-points, further k-points of its own for the field's response): 33 s on 16 vCPUs (AMD EPYC).", "pydefect, finite-size charge corrections, 19 runs: 2 to 3 s each on 4 vCPUs, summing to 47 s.", "Its runs, timed or not, include those on the perfect crystal, and the semilocal search for the defect's structures."]}}